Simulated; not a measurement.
{"what": "The least recoil energy that knocks MoCl off a surface, as in sputtering and in the ion step of plasma atomic layer etching", "surface": "a monolayer of MoS₂, then modified (S replaced by Cl: 2 in the cell, or 1.4 per nm²)", "kick": "It's given to the group MoCl, led by its Mo, with ligands that it shared with its neighbours, along the outward normal. All its atoms get the same velocity, whereas a real collision usually hits one. Of a recoil of the Mo alone, only 73% would be the motion of the group as a whole, so its threshold could be quite different.", "series": "Other records change the material, its ending, the modifier, its coverage, the kicked atoms or the angle.", "method": "Born–Oppenheimer molecular dynamics in plane-wave PAW DFT, with r²SCAN in VASP, a cutoff of 400 eV and no dipole correction. It has Γ alone, Gaussian smearing of 0.08 eV, whose free energy it follows, and the PAW files Cl, Mo and S.", "search": "The kicked atoms are given one common velocity, and the rest start still, at 0 K. Velocity Verlet moves them on VASP's forces, with no thermostat and a time step that keeps each move under about 0.1 Å. As bonds stretch, the electrons are solved again from spin-polarised starts, and a lower state is taken. A trial near the threshold then goes back to about where that state became the lower. The energy that it still gains is added to the outward motion of the kicked atoms and their ligands. A trial ends once the leading atom has turned back, or has come clear, with whatever it carries, by 2.5 Å more than the covalent radii's sum and at least 4 Å, or by 0.8 Å less once it's over the whole slab and pulled by under 0.2 eV/Å. One that does neither in 1.6 ps or 700 steps, or that nears the slab's next image, counts as not leaving. One that is clear counts as leaving if it has energy to spare. That is its kinetic energy along the normal, less the binding that remains and the numerical drift of the total energy, of which a hot molecule, or one with atoms that weren't kicked, is charged only its rise's share. The binding comes from the slab and the fragment calculated apart, each neutral and as it stands. Kicks are tried until one that takes it off and one that doesn't lie within 6%. That assumes that a stronger kick never does less, which can fail where the atom runs into others or can take them with it. Where that seemed likely, a weaker kick was tried too.", "limits": "This is one site and one direction, and counts only the first flight. What leaves is taken to be neutral, and the electrons stay in their lowest state that was found. Their total spin is free to change, which a real flight may be too quick for, and would then cost more. There are no vibrations, which would spread the threshold, and no spin–orbit coupling, which would lower it for a heavy open-shell atom. It isn't the ion energy at which sputtering begins, since an ion passes on only part of its energy, and that has to be turned outwards.", "check_against_measurements": "Three thresholds in r²SCAN were checked against electron-beam damage. A threshold's largest part is the energy to free an atom, which was checked by 24 elements' cohesive energies, without zero-point or spin–orbit terms. In r²SCAN those are a mean of 0.36 eV (6%) off, and the differences between elements 0.51 eV (25%), of which 94% have the right sign. The three thresholds meet the marks that were set beforehand, and those differences miss theirs, of 20%. Neither check has a surface of this sort, so it's unchecked.", "slab": "Mo₁₆Cl₂S₃₀, over 140 Å². The sheet has the bulk crystal's lattice, and hangs free. The modified layer is the lowest, in r²SCAN+rVV10 in our DFT code, of those that learned potentials proposed after 10,865 trial structures. A plasma leaves a layer that is less ordered, and often thicker. Its lattice is r²SCAN+rVV10's, from our DFT code. Its free atoms were relaxed in r²SCAN in VASP, to a largest force of 0.03 eV/Å.", "threshold_in_r²SCAN": {"eV": 14.9, "between_eV": [14.52, 15.32], "found": "as the middle of those two kicks, to within 2.7%", "the_Mo_leaves_just_above_it_as": "MoCl", "ratio_to_the_frozen_removal_energy": 1.39}, "the_kicked_atoms": {"about": "In r²SCAN, before the kick. Bonds are judged by distance, up to 1.25 times the covalent radii's sum, but none is counted between a compound's cations, and only one for an H on a non-metal. Bader's charges scatter by about 0.1 e between like atoms.", "kicked_mass_Da": 131.4, "depth_of_the_Mo_under_the_highest_atom_Å": 1.77, "bonds_to_the_rest_Å": {"Mo–S": [2.39, 2.4, 2.4, 2.4, 2.41], "Cl–Mo": [2.49, 2.7]}, "bonds_within_the_group_Å": {"Mo–Cl": [2.51]}, "in_the_way": "Going straight, a kicked Mo would pass 1.83 Å from S 34. They're 2.39 Å apart at rest, and their covalent radii sum to 2.59. So it probably has to squeeze past, and the threshold may not be a measure of its bonds alone.", "Bader_charges_e": {"the_kicked_Mo": 1.11, "the_whole_group": 0.61, "mean_of_the_atoms_that_hold_it": {"Mo": 1.1, "S": -0.56}}, "the_slab's_gap_on_these_k_points_eV": 0.45}, "frozen_removal_energy": {"about": "The energy to take the kicked atoms far away with every atom frozen, theirs and the slab's, as single points on the r²SCAN structure. The slab and the free atoms are each neutral, and each the lowest that a few starting spins led to. The other methods start from r²SCAN's electronic states, and only rVV10 has long-range dispersion. Nothing relaxes, so it's more than a desorption energy.", "eV": {"r²SCAN": 10.73, "r²SCAN+rVV10": 11.25, "PBEsol": 12.44, "RPBE": 9.71, "HSE06": 10.62}, "the_methods": "agree that it costs energy", "spread_eV": 2.73, "spread_%_of_r²SCAN's": 25.4, "moments_in_r²SCAN_μB": {"free MoCl": 5, "the slab that is left": 2.99}}, "trials_in_r²SCAN": [{"kick_eV": 14.52, "outcome": "the Mo turned back", "after_fs": 395, "steps_calculated": 114, "highest_rise_of_the_group's_centre_Å": 5.41, "gained_by_changes_of_spin_state_eV": 0.05, "drift_of_the_total_energy_%_of_the_kick": -0.4}, {"kick_eV": 15.32, "outcome": "MoCl leaves", "after_fs": 331, "steps_calculated": 104, "highest_rise_of_the_group's_centre_Å": 6.45, "kinetic_energy_along_the_normal_eV": 0.65, "binding_that_remains_eV": 0.14, "spare_eV": 0.49, "gained_by_changes_of_spin_state_eV": 0.03, "drift_of_the_total_energy_%_of_the_kick": 0.1}], "the_slowest_flight_that_left": {"about": "In r²SCAN, after the kick of 15.32 eV. The rise, the kinetic energy and the pull are along the normal, for the centre of mass of the kicked atoms with any ligands that hung on them, less any that have broken away. Their moment is that within the PAW spheres, which hold only part of it.", "columns": ["fs", "rise_Å", "kinetic_energy_eV", "the_cell's_potential_energy_eV", "pull_back_eV_per_Å", "moment_μB"], "rows": [[12.62, 0.57, 11.8, 3.12, 10.29, 0.0], [24.62, 1.02, 7.65, 4.94, 6.72, 1.16], [42.08, 1.56, 5.75, 6.69, 1.53, 2.44], [60.36, 2.07, 5.26, 7.99, 0.65, 2.71], [78.56, 2.57, 4.78, 7.45, 1.45, 2.53], [96.86, 3.03, 3.99, 7.96, 1.71, 2.5], [119.5, 3.55, 3.14, 9.75, 1.75, 2.8], [145.48, 4.08, 2.42, 11.04, 1.59, 3.61], [170.59, 4.51, 1.78, 10.71, 1.2, 3.79], [203.83, 5.01, 1.32, 10.72, 0.8, 3.82], [242.3, 5.5, 0.95, 11.63, 0.62, 4.02], [289.01, 6.02, 0.76, 11.45, 0.28, 3.84]], "hardest_pull_eV_per_Å": 10.52, "at_a_rise_of_Å": 0.65, "as_MoCl_comes_clear": {"angle_from_the_normal_deg": 48, "kinetic_energy_of_its_sideways_motion_eV": 0.8, "kinetic_energy_of_its_rotation_and_vibration_eV": 0.04, "kinetic_energy_of_the_slab_eV": 2.09, "largest_move_of_an_atom_of_the_slab_Å": 2.65}}, "tests_of_the_method": {"The frozen removal energy in r²SCAN on a shifted 2×2 mesh": {"eV": 10.58, "difference_eV": -0.15, "difference_%": -1.4}}, "structure": {"about": "In Å, with atoms counted from 0.", "cell": [[12.693, 0.0, 0.0], [-6.346, 10.992, 0.0], [0.0, 0.0, 17.3]], "symbols": ["S", "S", "S", "S", "S", "S", "S", "S", "S", "S", "S", "S", "S", "S", "S", "S", "Mo", "Mo", "Mo", "Mo", "Mo", "Mo", "Mo", "Mo", "Mo", "Mo", "Mo", "Mo", "Mo", "Mo", "Mo", "Mo", "S", "S", "S", "S", "S", "S", "S", "S", "S", "S", "S", "S", "S", "S", "Cl", "Cl"], "positions": [[1.587, 0.906, 1.983], [0.0, 3.669, 1.996], [-1.592, 6.424, 2.014], [-3.157, 9.142, 2.01], [4.773, 0.924, 2.01], [3.201, 3.677, 2.012], [1.593, 6.424, 2.013], [0.0, 9.156, 2.007], [7.92, 0.924, 2.01], [6.347, 3.711, 2.024], [4.716, 6.442, 2.007], [3.157, 9.142, 2.01], [11.106, 0.907, 1.984], [9.492, 3.678, 2.013], [7.977, 6.442, 2.006], [6.346, 9.118, 1.973], [0.0, 1.823, 3.546], [-1.588, 4.582, 3.56], [-3.145, 7.328, 3.597], [-4.749, 10.066, 3.536], [3.163, 1.819, 3.552], [1.589, 4.583, 3.559], [0.0, 7.325, 3.573], [-1.577, 10.076, 3.57], [6.346, 1.854, 3.572], [4.747, 4.638, 3.58], [3.145, 7.328, 3.597], [1.577, 10.076, 3.57], [9.53, 1.819, 3.552], [7.945, 4.639, 3.58], [6.347, 7.257, 3.467], [4.75, 10.066, 3.536], [1.576, 0.899, 5.106], [0.0, 3.654, 5.109], [-1.565, 6.399, 5.135], [-3.172, 9.187, 5.12], [4.758, 0.928, 5.112], [3.17, 3.648, 5.105], [1.565, 6.399, 5.135], [0.0, 9.159, 5.131], [7.934, 0.928, 5.113], [6.346, 3.687, 5.132], [3.172, 9.187, 5.121], [11.118, 0.899, 5.106], [9.522, 3.648, 5.106], [6.346, 9.091, 5.042], [4.643, 6.372, 5.369], [-4.643, 6.372, 5.37]], "held_atoms": [], "kicked_atoms": [18, 47], "direction_of_the_kick": [0, 0, 1], "moves_of_over_0.2_Å_by_the_end_of_the_trial_at_15.32_eV": {"S 0": [-0.14, 0.0, 0.46], "S 1": [-0.02, -0.1, 0.46], "S 2": [0.22, -0.29, 0.31], "S 3": [-0.18, 0.33, 0.4], "S 4": [-0.11, 0.1, 0.43], "S 5": [-0.04, -0.05, 0.48], "S 6": [-0.01, -0.14, 0.49], "S 7": [-0.14, -0.07, 0.49], "S 8": [-0.14, -0.01, 0.48], "S 9": [-0.12, -0.01, 0.46], "S 10": [-0.07, -0.11, 0.56], "S 11": [-0.14, -0.11, 0.54], "S 12": [-0.21, -0.16, 0.46], "S 13": [-0.05, -0.16, 0.47], "S 14": [0.28, 0.21, 2.63], "S 15": [-0.22, 0.02, 0.5], "Mo 16": [-0.12, -0.05, 0.38], "Mo 17": [-0.09, -0.16, 0.5], "Mo 18": [1.46, 0.53, 6.25], "Mo 19": [-0.18, 0.0, 0.55], "Mo 20": [-0.11, 0.03, 0.47], "Mo 21": [-0.03, -0.09, 0.49], "Mo 22": [-0.04, -0.15, 0.48], "Mo 23": [-0.16, 0.04, 0.42], "Mo 24": [-0.13, 0.01, 0.48], "Mo 25": [-0.06, -0.09, 0.52], "Mo 26": [-0.08, -0.13, 0.51], "Mo 27": [-0.15, -0.03, 0.49], "Mo 28": [-0.16, -0.09, 0.5], "Mo 29": [-0.07, -0.1, 0.39], "Mo 30": [-0.13, 0.06, 0.51], "Mo 31": [-0.14, -0.09, 0.51], "S 32": [-0.12, 0.02, 0.43], "S 33": [-0.1, -0.1, 0.46], "S 34": [-0.2, 0.09, 0.24], "S 35": [0.03, -0.11, 0.38], "S 36": [-0.11, 0.05, 0.46], "S 37": [-0.04, -0.01, 0.58], "S 38": [-0.07, -0.12, 0.54], "S 39": [-0.13, -0.04, 0.4], "S 40": [-0.18, -0.05, 0.49], "S 41": [0.04, 0.01, 0.48], "S 42": [-0.17, -0.11, 0.49], "S 43": [-0.12, -0.05, 0.46], "S 44": [-0.13, -0.02, 0.53], "S 45": [-0.08, 0.05, 0.6], "Cl 46": [0.21, 0.04, 0.33], "Cl 47": [2.52, 1.64, 6.99]}}, "run_times": ["r²SCAN relaxation in VASP (48 atoms): 499 s on 16 vCPUs (Intel Xeon).", "single point in VASP (r²SCAN), 5 runs (46 to 48 atoms): 179 to 643 s each on 16 vCPUs (AMD EPYC).", "single points of a free atom or molecule in VASP, in several spin states (r²SCAN), 2 runs (2 atoms): 284 to 425 s each on 16 vCPUs (AMD EPYC, Intel Xeon).", "a leg of a r²SCAN trajectory in VASP, 7 runs (48 atoms): 1,433 to 5,159 s each on 16 vCPUs (AMD EPYC, Intel Xeon).", "single points in VASP (r²SCAN, r²SCAN+rVV10, PBEsol, RPBE), 2 runs (46 to 48 atoms): 211 to 400 s each on 16 vCPUs (Intel Xeon).", "single points of a free atom or molecule in VASP, in several spin states (r²SCAN, r²SCAN+rVV10, PBEsol, RPBE) (2 atoms): 309 s on 16 vCPUs (AMD EPYC).", "r²SCAN single point in VASP, with Bader's charges by critic2 (48 atoms): 114 s on 16 vCPUs (Intel Xeon).", "single points in VASP (r²SCAN, HSE06), 2 runs (46 to 48 atoms): 250 to 657 s each on 16 vCPUs (Intel Xeon).", "single points of a free atom or molecule in VASP, in several spin states (r²SCAN, HSE06) (2 atoms): 308 s on 16 vCPUs (Intel Xeon)."]}